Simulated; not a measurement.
{"formula": "Ba2InTaO6", "space_group": "Fm-3m", "property": "point defect", "of": {"defect": "Ba vacancy"}, "method": {"name": "HSE06 supercell at one k-point, with the atoms held where r²SCAN left them after a search in PBEsol, and corrected for its size", "program": "VASP 6.6.1, with our DFT code for the band gap and the permittivities, and pydefect 0.10.1 for the correction", "known_error": "This sort of defect wasn't checked systematically, but donors' levels deeper than 0.1 eV were 0.3 eV from measured ones on average, and anion vacancies' 0.5 eV; it binds localised holes less deeply than our study in r²SCAN, by up to 2 eV in the widest gaps."}, "notes": ["At a charge of 0 or above, the vacancy's holes can bond the anions around it in many ways. So further starting structures brought those anions together, or moved one towards the empty site. The most promising new structures, if any, were also relaxed in r²SCAN, and count where it finds them clearly lower. A still lower one isn't ruled out.", "Only the nearest neighbours are listed, so longer bonds may be left out.", "In such a compound of Ta, HSE06's gap may be too wide as well as too narrow, and the levels' depths err with it.", "The remaining notes are on the crystal's structure and ground state.", "In a wide-gap oxide of Ti, V, Nb, Ta, Mo or W, the gap in r²SCAN is typically 0 to 15% below the measured edge of absorption, by our tests."], "caution": "Some of these results are doubtful; see the notes after them.", "values": {"host_band_gap_eV": 5.88, "stable_charges": null, "transition_levels": [{"charges": "+2/0", "above_valence_band_eV": null, "below_conduction_band_eV": null}, {"charges": "0/-2", "above_valence_band_eV": 0.56, "below_conduction_band_eV": 5.32}]}, "structure": {"cell": {"a": 8.305}, "sites": [["Ba", "8c", 0.25, 0.25, 0.25], ["In", "4a", 0, 0, 0], ["Ta", "4b", 0.5, 0.5, 0.5], ["O", "24e", 0.2604, 0, 0]], "relaxed_in": "r²SCAN", "starting_structure": "a calculated one from the Materials Project"}, "ground_state": {"method": "r²SCAN", "program": "our DFT code", "energy_above_hull_meV_per_atom": 0, "magnetic_order": "none"}, "notes_on_the_results": {"notes": ["Charges from +2 to −2 were calculated, in a supercell of 60 atoms whose images lie 10.2 Å apart. There, at one mean-value k-point, away from Γ, VASP relaxed 22 defect structures with PBEsol, and then, with r²SCAN, the best at each charge that the defect held. A relaxation stops, often at its first step in the second functional, once it is predicted to gain under 4 meV more in the first or 8 meV in the second, and that gain is counted. One that runs out of steps may have up to 50 meV left. The size correction (after Kumagai and Oba) uses a static permittivity of 26.", "VASP then ran HSE06 on four of the defect's structures and on the perfect cell, with the atoms held. Those are the states that were stable in r²SCAN or might become so, and the hybrid hasn't tested any other charge. The valence-band top is the perfect cell's highest level, moved by r²SCAN's step from its k-point to the true top, and the gap of 5.9 eV is HSE06's by our DFT code. These values leave out spin–orbit coupling, which narrows the ground state's gap by 0.05 eV.", "As the Fermi level rises through the gap, the defect's charge seems to go from +2 to 0, then −2. (+2/0) isn't settled: at a charge of +1, its electron might trap itself in so polar a crystal, and no distortion that would trap it was calculated. Whatever that state's energy, the charges +2 and 0 cross 0.49 eV above the valence-band top and 5.39 eV below the conduction-band bottom. The charge of 0 may not be stable at all, since the state at a charge of +1 may lie lower. (0/−2) lies 0.56 eV above the valence-band top and 5.32 eV below the conduction-band bottom. It takes more than one electron at once, but there the charge −1 lies 0.04 eV higher, so near that a negative U isn't shown.", "Counting from the valence-band top, the study from r²SCAN's energies, in the same gap, has (+2/−1) unsettled at 0.32 eV; (−1/−2) at 0.78 eV. That study's energy at a charge of −1 isn't plain r²SCAN's, whose self-interaction tends to spread a carrier. The trapped hole's energy is taken from its orbital, as calculated in the same structure without that carrier.", "At a charge of −2, its 12 nearest O (at first 2.94 Å away) move about 0.1 Å outwards. At a charge of 0, its 12 nearest O (at first 2.94 Å away) move by up to 0.3 Å outwards and 0.6 Å inwards, and two O have formed a bond of 1.55 Å. At a charge of +2, one O atom nearby moves 1.4 Å towards the site, and then has 1 O at 1.52 Å, while one other O atom moves 1.4 Å, and 4 atoms have between them formed 2 O–O bonds of 1.52 Å.", "At a charge of 0, HSE06 leaves a force of 1.0 eV/Å, net of any in the perfect cell, on an atom, so that state might gain up to some tenths of an eV by relaxing. With self-interaction taken out, the study in r²SCAN traps a hole 0.78 eV from the valence-band top, at a charge of −1. Methods can differ by half an eV or more on such a carrier, even on one structure.", "The study in r²SCAN has these doubts, which the hybrid hasn't tested. With the Fermi level at the conduction-band bottom, In on Ba's site and a distant vacancy of In together cost 4.1 eV less, so there this vacancy may turn into such a pair."]}, "run_times": {"this_property": ["Our DFT code, HSE06 single point with band energies (10 atoms, 4×4×4 k-mesh, bands at 1 k-point): 33 s on 16 vCPUs (Intel Xeon).", "Our DFT code, r²SCAN single point with band energies (10 atoms, 5×5×5 k-mesh, bands at 4 k-points): 6 s on 4 vCPUs (Intel Xeon).", "Our DFT code, r²SCAN DFPT Γ-point phonons, permittivity and Born charges with their ground state (10 atoms, 4×4×4 k-mesh, further k-points of its own for the field's response): 30 s on 4 vCPUs (AMD EPYC).", "pydefect, finite-size charge corrections, 25 runs: 2 to 4 s each on 4 vCPUs, summing to 60 s.", "Its runs, timed or not, include those on the perfect crystal, and the semilocal search for the defect's structures."]}}